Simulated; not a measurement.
{"material": "amorphous Si₆₂Al₃₈ oxide", "family": "silicate glasses and oxynitrides", "design": {"base": "Al", "second": "Si", "second_percent": 62, "third": null, "third_percent": 0, "fourth": null, "fourth_percent": 0, "nitrogen": 0}, "nominal_atomic_percent": {"Al": 13.52, "O": 64.41, "Si": 22.06}, "method": "One cell of this glass, which learned potentials quenched from the melt and DFT then relaxed. One cell's values scatter about the glass's. Springs kept the hot anions from pairing. So fast a quench leaves more disorder than a real glass has, and the composition may really crystallise or unmix. VASP then calculated the cells in r²SCAN+rVV10 at one k-point, without spin. A cell counts as relaxed if no force is over 0.15 eV/Å. A learned potential proposes how the ions follow a strain or a field, and directions in which it slides are pinned. That can leave one cell's modulus a fifth too high. The moduli are Voigt's averages, an upper bound. Neighbours are counted within 1.32 times the cation's usual distance to its three nearest anions, and their means are over the cations. The mean bond length averages each kind of bond's median. The formation energy is from the elements' crystals and molecules, whose runs had their own cutoff and k-meshes, with no correction. The electrons' responses are plain r²SCAN's. The spectrum is of independent electrons on a finer mesh, with the empty bands raised by HSE06's shift. Tauc's line is fitted where α is 30,000 to 200,000 per cm, and no gap is given where it ends well below the cells' lowest transitions. The index is at 633 nm, from ε∞ in a finite field, with that spectrum's dispersion.", "check_against_measurements": {"summary": "Against measurements on dense films and bulk glasses of oxides and oxynitrides, this method's mean error, and its root-mean-square error in a change, were: density 1% low and 5% (45 cases); Young's modulus 18% low and 21% (29 cases); index 1% high and 3% (34 cases); dielectric constant κ 3% low and 37% (76 cases); Tauc gap 13% low and 23% (31 cases, and 1 with no value). Over amorphous materials of all sorts, they were 1% high and 2% for 50 bond lengths, and 1% high and 13% for 53 coordination numbers. No formation energy or thermal conductivity was compared.", "properties": {"density": {"bar": "met", "least_change_taken_as_resolved": "12%"}, "Young's modulus": {"bar": "missed, with an error in a change of 21% (23% among films), against a bar of 11% and 64% for predicting no change", "least_change_taken_as_resolved": "26%"}, "refractive index": {"bar": "missed, with an error in a change of 4.1% among films, against a bar of 3.5% and 19% for predicting no change", "least_change_taken_as_resolved": "7%"}, "dielectric constant κ": {"bar": "missed, with an error in a change of 37% (45% among films), against a bar of 15% and 90% for predicting no change", "least_change_taken_as_resolved": "57%"}, "Tauc gap": {"bar": "missed, with an error in a change of 23%, against a bar of 9% and 39% for predicting no change", "least_change_taken_as_resolved": "26%"}, "mean bond length": {"bar": "missed, with an error in a change of 2.7% among films, against a bar of 2% and 22% for predicting no change", "least_change_taken_as_resolved": "4%"}, "mean coordination number": {"bar": "missed, with an error in a change of 13% (15% among films), against a bar of 10% and 69% for predicting no change", "least_change_taken_as_resolved": "17%"}}}, "atoms_in_the_cell": {"Al": 14, "O": 65, "Si": 22}, "density_g_per_cm3": 2.331, "youngs_modulus_gpa": 74.291, "mean_coordination": 4.111, "mean_bond_length_angstrom": 1.681, "formation_energy_ev_per_atom": -3.019, "static_dielectric_constant": 4.925, "refractive_index": 1.497, "tauc_gap_ev": 6.614, "bulk_modulus_gpa": 49.261, "shear_modulus_gpa": 29.749, "electronic_dielectric_constant": 2.214, "hse06_gap_between_levels_at_gamma_ev": 5.45, "failures": [], "structure_from_the_learned_potential": {"cubic_cell_side_angstrom": 11.345, "positions_angstrom": {"Al": [[6.559, 6.189, 7.061], [1.888, 3.998, 6.466], [11.189, 5.733, 8.166], [3.523, 7.12, 6.173], [3.581, 1.427, 10.484], [3.365, 4.465, 4.231], [8.142, 8.524, 9.787], [10.028, 1.235, 5.164], [9.11, 0.093, 2.648], [0.445, 2.68, 9.13], [4.554, 1.81, 5.724], [10.142, 6.969, 10.751], [7.471, 1.438, 6.992], [0.819, 5.406, 10.736]], "O": [[7.855, 7.207, 6.578], [7.682, 1.661, 10.453], [9.136, 8.752, 8.394], [5.298, 10.733, 10.115], [0.463, 4.355, 9.447], [4.645, 3.206, 4.505], [3.407, 2.571, 6.819], [11.061, 8.784, 2.05], [6.57, 8.213, 9.03], [8.979, 4.368, 2.082], [8.051, 10.428, 3.563], [6.138, 5.094, 5.767], [0.6, 8.029, 4.482], [8.567, 4.024, 10.133], [8.496, 6.679, 10.205], [2.155, 2.077, 9.554], [0.229, 4.171, 2.558], [7.667, 9.805, 10.84], [7.235, 3.644, 3.843], [6.269, 2.37, 6.024], [10.432, 6.464, 2.997], [6.894, 2.917, 1.335], [10.626, 2.805, 4.691], [3.447, 5.086, 2.68], [4.871, 7.07, 7.448], [0.176, 6.742, 9.696], [8.415, 2.401, 8.0], [4.758, 9.732, 7.739], [4.008, 6.975, 0.999], [2.198, 5.267, 0.337], [8.749, 1.777, 2.825], [10.724, 5.675, 0.532], [0.858, 5.236, 6.909], [1.811, 3.634, 4.666], [1.993, 0.194, 7.485], [10.323, 2.022, 9.728], [9.862, 8.605, 11.108], [6.516, 9.899, 5.659], [10.606, 0.152, 3.762], [0.452, 9.644, 6.561], [0.565, 10.302, 0.031], [2.796, 9.186, 0.591], [10.622, 7.392, 6.745], [1.18, 2.636, 7.482], [5.049, 2.186, 10.944], [1.125, 1.806, 2.99], [6.405, 0.327, 0.922], [8.365, 0.586, 5.667], [1.568, 0.057, 4.93], [6.857, 5.339, 8.529], [3.32, 5.418, 5.683], [1.624, 6.962, 2.298], [6.465, 0.347, 7.842], [9.65, 10.862, 1.164], [4.441, 0.084, 5.675], [4.072, 8.118, 9.897], [9.08, 9.345, 5.794], [10.9, 0.72, 6.538], [3.999, 0.923, 8.697], [2.818, 0.442, 0.291], [4.185, 8.617, 5.397], [9.498, 5.415, 8.153], [5.43, 9.124, 0.715], [1.611, 10.694, 2.39], [2.0, 7.636, 6.742]], "Si": [[7.992, 3.141, 2.492], [9.112, 8.14, 6.921], [10.593, 9.665, 0.744], [0.286, 7.59, 2.969], [5.201, 11.166, 8.592], [2.803, 6.063, 1.594], [7.988, 10.317, 5.139], [1.97, 10.547, 0.797], [0.909, 0.278, 3.477], [10.375, 5.144, 2.079], [0.624, 8.117, 6.111], [6.492, 1.818, 0.213], [6.293, 10.316, 0.037], [8.298, 5.324, 9.202], [0.855, 11.163, 6.398], [6.186, 3.718, 5.022], [8.784, 2.495, 9.577], [4.102, 8.357, 0.2], [5.069, 8.199, 8.638], [0.529, 3.111, 3.738], [4.933, 9.906, 5.931], [2.527, 1.654, 7.936]]}}, "structure_relaxed_by_dft": {"cubic_cell_side_angstrom": 11.318, "positions_angstrom": {"Al": [[6.536, 6.172, 7.054], [1.891, 3.993, 6.436], [11.144, 5.75, 8.103], [3.521, 7.083, 6.168], [3.566, 1.436, 10.455], [3.362, 4.432, 4.218], [8.133, 8.523, 9.776], [10.004, 1.226, 5.166], [9.088, 0.099, 2.638], [0.439, 2.674, 9.1], [4.559, 1.802, 5.719], [10.118, 6.959, 10.704], [7.467, 1.431, 6.987], [0.822, 5.403, 10.678]], "O": [[7.836, 7.186, 6.572], [7.658, 1.651, 10.442], [9.126, 8.742, 8.38], [5.281, 10.716, 10.097], [0.456, 4.35, 9.4], [4.646, 3.184, 4.493], [3.406, 2.571, 6.799], [11.047, 8.774, 2.041], [6.57, 8.216, 8.999], [8.96, 4.369, 2.061], [8.023, 10.402, 3.54], [6.115, 5.089, 5.755], [0.612, 8.0, 4.479], [8.538, 4.014, 10.133], [8.463, 6.674, 10.187], [2.147, 2.081, 9.531], [0.235, 4.171, 2.547], [7.647, 9.799, 10.826], [7.24, 3.637, 3.85], [6.267, 2.367, 6.027], [10.405, 6.461, 2.983], [6.861, 2.936, 1.338], [10.598, 2.79, 4.681], [3.439, 5.052, 2.668], [4.868, 7.051, 7.432], [0.176, 6.739, 9.646], [8.404, 2.405, 7.992], [4.748, 9.707, 7.72], [4.015, 6.949, 1.007], [2.193, 5.256, 0.317], [8.733, 1.779, 2.799], [10.711, 5.675, 0.516], [0.829, 5.216, 6.853], [1.814, 3.6, 4.645], [1.992, 0.183, 7.48], [10.305, 2.013, 9.734], [9.838, 8.591, 11.073], [6.497, 9.858, 5.645], [10.571, 0.139, 3.766], [0.456, 9.608, 6.548], [0.569, 10.286, 0.017], [2.779, 9.148, 0.582], [10.602, 7.36, 6.75], [1.174, 2.629, 7.453], [5.028, 2.209, 10.91], [1.093, 1.794, 2.951], [6.369, 0.345, 0.94], [8.34, 0.579, 5.652], [1.557, 0.074, 4.926], [6.819, 5.318, 8.524], [3.299, 5.382, 5.677], [1.629, 6.941, 2.291], [6.463, 0.334, 7.826], [9.639, 10.856, 1.155], [4.427, 0.082, 5.668], [4.078, 8.095, 9.881], [9.063, 9.318, 5.773], [10.858, 0.702, 6.546], [3.992, 0.928, 8.674], [2.832, 0.434, 0.291], [4.161, 8.577, 5.381], [9.461, 5.403, 8.148], [5.412, 9.114, 0.734], [1.614, 10.66, 2.388], [2.006, 7.602, 6.759]], "Si": [[7.974, 3.146, 2.483], [9.093, 8.123, 6.909], [10.57, 9.653, 0.732], [0.293, 7.577, 2.961], [5.19, 11.14, 8.572], [2.804, 6.037, 1.584], [7.964, 10.286, 5.119], [1.971, 10.518, 0.792], [0.899, 0.27, 3.467], [10.356, 5.144, 2.06], [0.635, 8.081, 6.109], [6.463, 1.833, 0.219], [6.271, 10.307, 0.052], [8.262, 5.311, 9.199], [0.849, 11.131, 6.396], [6.179, 3.709, 5.017], [8.765, 2.485, 9.574], [4.098, 8.332, 0.208], [5.067, 8.185, 8.618], [0.522, 3.101, 3.723], [4.911, 9.873, 5.91], [2.524, 1.653, 7.912]]}}, "run_times": ["melt and quench on the learned potential PET-MAD-S 1.6, 2 runs (101 atoms): 3,307 to 3,477 s each on 4 vCPUs (Intel Xeon).", "r²SCAN+rVV10 relaxation in VASP, 6 runs (101 to 104 atoms): 193 to 705 s each on 16 vCPUs (AMD EPYC).", "r²SCAN response to a field in VASP, 4 runs (101 to 104 atoms): 672 to 1,822 s each on 16 vCPUs (AMD EPYC, Intel Xeon).", "r²SCAN response to a field in VASP (again, by damped steps, as the Born charges had missed their sum rule), 3 runs (101 to 104 atoms): 1,246 to 2,626 s each on 16 vCPUs (AMD EPYC, Intel Xeon).", "r²SCAN+rVV10 force constants in VASP, 4 runs (101 to 104 atoms): 459 to 952 s each on 16 vCPUs (AMD EPYC).", "r²SCAN+rVV10 elastic constants in VASP, 6 runs (101 to 104 atoms): 688 to 1,533 s each on 16 vCPUs (AMD EPYC).", "HSE06 levels in VASP, 4 runs (101 to 104 atoms): 104 to 144 s each on 16 vCPUs (AMD EPYC, Intel Xeon).", "r²SCAN optical spectrum in VASP, 4 runs (101 to 104 atoms): 333 to 836 s each on 16 vCPUs (AMD EPYC, Intel Xeon).", "melt and quench on the learned potential PET-MAD-S 1.6 (with VASP's single points, to correct its pressure), 4 runs (104 atoms): 5,694 to 7,646 s each on 4 vCPUs (AMD EPYC)."]}